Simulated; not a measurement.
{"formula": "K2PaMoO6", "space_group": "I4/mmm", "property": "magnetic ground state among collinear orders", "method": {"name": "r²SCAN", "program": "dft", "known_error": "On insulators without a U in our tests, it told rightly whether a magnet has a net moment or is an antiferromagnet in 124 of 135, missed measured ordered moments by 0.4 μB on average, and gave an order to 9 of 22 that really have none. Its competing phases and elements may have used any of our builds. Put on one zero, their energies agreed within 0.13 meV per atom in nine of ten, but about one magnetic run in fifty ended in another state."}, "notes": ["The moments are spins alone, and a site's is that within a sphere whose radius is about 0.4 of its atom's shortest bond. That holds only a third to three quarters of a 4d or 5d ion's spin.", "The values with spin–orbit coupling rest on a further run, with no atom moved and the spins started along c. All the others leave it out.", "Few compounds of Pa have been made, so a missing competing phase is likelier than usual."], "caution": "Some of these results are doubtful; see the notes after them.", "structure": {"cell": {"a": 5.874, "c": 8.343}, "sites": [["K", "4d", 0, 0.5, 0.25], ["Pa", "2a", 0, 0, 0], ["Mo", "2b", 0, 0, 0.5], ["O", "4e", 0, 0, 0.2746], ["O", "8h", 0.2562, 0.2562, 0]], "relaxed_in": "r²SCAN", "starting_structure": "a calculated one from the Alexandria database"}, "values": {"magnetic_order": "antiferromagnetic", "kind_of_order_is_decided_in_this_method": true, "net_moment_μB_per_formula_unit": 0.0, "site_moments_μB": {"Mo": [0.45, -0.45]}, "with_spin_orbit": {"sizes_of_spin_moments_μB": {"Mo": 0.44}}, "without_it_on_the_same_k_points": {"sizes_of_spin_moments_μB": {"Mo": 0.45}}, "list_of_orders": [{"order": "parallel spins", "energy_meV_per_magnetic_atom": 0}, {"order": "spins opposed in 1/4 of the Mo–Mo pairs at 5.86 Å", "energy_meV_per_magnetic_atom": 16.8}, {"order": "spins opposed in half of the Mo–Mo pairs at 5.86 Å", "energy_meV_per_magnetic_atom": 38}, {"order": "parallel spins (0.5 μB on only half of the Mo)", "energy_meV_per_magnetic_atom": 47}, {"order": "the ground state's order (spins opposed in 2/3 of the Mo–Mo pairs at 5.86 Å)", "energy_meV_per_magnetic_atom": 68}]}, "ground_state": {"method": "r²SCAN", "program": "dft", "energy_above_hull_meV_per_atom": 71}, "notes_on_the_results": {"notes": ["By their coarse meshes of k-points, the list's energies can be several meV off.", "Spins are opposed in 2/3 of the Mo–Mo pairs at 5.88 Å and in none at 8.31 Å. The spins form alternating (110) layers, 4.2 Å apart.", "This is the lowest state found from eight collinear starts. The list's distances and energies, per Mo, are from rougher runs with fewer k-points, on the structure relaxed from parallel spins. With the two compared states relaxed and with the full k-points, this state lies 8.1 meV per Mo below parallel spins. The list leaves out the state without moments, which lies at +138.", "This order ends lower than in the list, after a relaxation that shifts atoms by up to 0.07 Å.", "The starting structure's symmetry leaves electrons in a partly filled degenerate level, which this order's lower symmetry splits. Parallel spins weren't found with the same distortion, so the small difference between the two may hold more than a coupling of the spins.", "Without a U, the gap in r²SCAN of a compound with moments on an open d shell can be several times too narrow."]}}